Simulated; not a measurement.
{"formula": "TaFeRuGa", "space_group": "F-43m", "property": "dielectric response", "method": {"name": "r²SCAN perturbation theory, at 0 K", "program": "dft", "known_error": "In our tests against measurements, in r²SCAN, electronic permittivities over 5, in transition metals' compounds, were typically 16% too high (12 crystals), and static ones over 40 were from 6 to 130% too high, the largest worst (8, mostly measured at room temperature)."}, "notes": ["The indices and the reflectance, at normal incidence, hold well below the gap and above the vibrations, and the polarisability is by Clausius and Mossotti's relation.", "The listed frequencies are harmonic, at Γ and transverse, with each degenerate set given once. Stability away from Γ wasn't calculated.", "The static permittivity is for a cell that keeps its shape, so it leaves out any part from a piezoelectric strain.", "The values leave out spin–orbit coupling.", "The remaining notes are on the crystal's structure and ground state.", "r²SCAN puts the magnetic metals Cr, Fe and Co too low in energy beside many of their compounds, so one that has been made can seem unstable, most of all where that element is among its competing phases.", "In an intermetallic compound, boride, carbide or silicide of a transition metal, the gap in r²SCAN can be too wide as well as too narrow."], "caution": "Some of these results are doubtful; see the notes after them.", "values": {"static_permittivity": 55.3, "electronic_permittivity": 31.7, "ionic_permittivity": 23.6, "refractive_index": 5.63, "principal_refractive_indices": [5.633, 5.633, 5.633], "birefringence": 0.0, "reflectance_below_the_gap": 0.488, "electronic_polarisability_Å3_per_formula_unit": 11.9, "static_permittivity_tensor": [[55.3, 0, 0], [0, 55.3, 0], [0, 0, 55.3]], "electronic_permittivity_tensor": [[31.7, 0, 0], [0, 31.7, 0], [0, 0, 31.7]], "born_charges_e": [{"site": "Ta", "mean": 7.27}, {"site": "Fe", "mean": -4.89}, {"site": "Ru", "mean": -5.5}, {"site": "Ga", "mean": 3.12}], "infrared_active_frequencies_cm-1": [181, 222, 272], "permittivity_that_each_adds": [7.94, 15.4, 0.3], "other_optical_frequencies_cm-1": [], "highest_polar_longitudinal_frequency_cm-1": 286}, "structure": {"cell": {"a": 6.025}, "sites": [["Ta", "4a", 0, 0, 0], ["Fe", "4c", 0.25, 0.25, 0.25], ["Ru", "4d", 0.75, 0.75, 0.75], ["Ga", "4b", 0.5, 0.5, 0.5]], "relaxed_in": "r²SCAN", "starting_structure": "a calculated one from the Open Quantum Materials Database"}, "ground_state": {"method": "r²SCAN", "program": "dft", "energy_above_hull_meV_per_atom": 66, "magnetic_order": "none"}, "notes_on_the_results": {"notes": ["The k-mesh may be coarse for the vibrations. It wasn't refined further, since a small error in their forces would change the static permittivity by under 4%.", "The least direct gap is only 0.34 eV in r²SCAN, whose gaps are usually too narrow, so the electronic permittivity and the figures that grow with it may be too large. In our tests r²SCAN's ε∞ was 7% above measurement in GaAs, but 29% in Cu₂O, whose band edge has d states.", "Of the 23.6 that the ions add to the mean permittivity, 15.4 comes from the vibration at 222 cm⁻¹ (kinetic energy 53% Ga, 27% Ru and 18% Fe) and 7.94 from that at 181 cm⁻¹ (53% Ta and 30% Ga). The polar vibrations' mean frequency, weighted by what each adds and taken over inverse squares, is 206 cm⁻¹.", "The lowest optical vibration's kinetic energy is 53% Ta and 30% Ga, and the highest one's 61% Fe and 39% Ru.", "With so narrow a gap the electronic permittivity can be far off."]}, "run_times": {"this_property": ["r²SCAN DFPT Γ-point phonons, permittivity and Born charges with their ground state (4 atoms, 9×9×9 k-mesh, 14×14×14 k-mesh for the density and further k-points of its own for the field's response): 51 s on 4 vCPUs (AMD EPYC)."]}}